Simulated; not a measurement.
{"formula": "Y4NiAl3", "space_group": "P4/mmm", "property": "orbital make-up of the electronic states", "method": {"name": "r²SCAN, with Löwdin's projections of the states", "program": "our DFT code", "known_error": "In our tests on 61 crystals, our DFT code and VASP agreed within 0.05 eV on a centre and 1 point on a share nine times in ten, but another choice of orbitals often changes a share by 10 to 60% of itself, and typically moves a centre by 0.1 eV, or by 0.3 for an early metal's d and 0.7 for a metal's p."}, "notes": ["Our DFT code projects the states on free atoms' orbitals, made orthogonal by Löwdin's method, and our own script averages over energy, so counts and shares are approximate.", "A shell's centre is the mean energy of the middle 80% of its filled states, over all its element's atoms, and its marks are the means around their 10% and 90% points. Its count includes its share of the bonds, so a formally empty shell has one too.", "Energies are from the Fermi level, and states are counted down to −12 eV, or −17 for Y 4d and Al 3p. A shell may have gaps between its marks, so its centre is a mean and needn't be a level. Weight in a distant band can pull a mark far out, and the centre too.", "Densities of states are of both spins, and are converged to about 5%, except beside narrow peaks and in dips. Those at the Fermi level are averaged over about 0.1 eV, so beside a steep edge they take in its tail.", "The rest of the states lies in shells that aren't named, such as most elements' outer s, or in no orbital, as between the atoms. Most metals' empty p shells aren't projected on, so their neighbours' counts and shares take in part of that weight.", "The d shell of Y is wide enough to take in part of the neighbours' states, so its weight in the filled states and at the Fermi level can be too high."], "caution": "The crystal's structure or ground state is in some doubt; see the notes after the results.", "structure": {"cell": {"a": 3.508, "c": 14.537}, "sites": [["Y", "2g", 0, 0, 0.1109], ["Y", "2g", 0, 0, 0.3697], ["Ni", "1c", 0.5, 0.5, 0], ["Al", "1d", 0.5, 0.5, 0.5], ["Al", "2h", 0.5, 0.5, 0.241]], "relaxed_in": "r²SCAN", "starting_structure": "a calculated one from the Alexandria database"}, "values": {"filled_shells": {"Y 4d": {"electrons_per_atom": 2.2, "centre_eV": -2.07, "lower_mark_eV": -4.8, "upper_mark_eV": -0.4}, "Ni 3d": {"electrons_per_atom": 8.9, "centre_eV": -1.83, "lower_mark_eV": -2.4, "upper_mark_eV": -1.1}, "Al 3p": {"electrons_per_atom": 2.2, "centre_eV": -2.17, "lower_mark_eV": -4.9, "upper_mark_eV": -0.7}}, "states_at_the_fermi_level_per_eV_per_atom": 0.35, "mean_states_per_eV_per_atom_in_ranges_from_the_fermi_level": {"−1.5 to 0 eV": 0.65, "−0.3 to 0 eV": 0.42, "0 to 0.3 eV": 0.45, "0 to 1.5 eV": 0.81}, "shares_at_the_fermi_level_percent": {"Y 4d": 53, "Al 3p": 19, "Ni 3d": 14, "the rest": 14}, "states_at_the_fermi_level_per_eV_per_atom_of_its_element": {"Y 4d": 0.37, "Ni 3d": 0.39, "Al 3p": 0.18}}, "ground_state": {"method": "r²SCAN", "program": "our DFT code", "energy_above_hull_meV_per_atom": 71, "magnetic_order": "antiferromagnetic", "kind_of_order_is_decided_in_this_method": false}, "notes_on_the_results": {"notes": ["Within 1.5 eV of the Fermi level the density of states, per eV and atom and averaged over about 0.1 eV, is highest (1.25) at +1.10 eV. Within 1.5 eV of the Fermi level it is lowest (0.35) at the Fermi level.", "The remaining notes are on the crystal's structure and ground state.", "The magnetic order is undecided, since the lowest states are too close to rank with confidence. Only some starts reach its moments, and DFT often gives such a metal moments that the real one lacks, so this one's may not be real."]}, "run_times": {"this_property": ["Our DFT code, r²SCAN single point with density of states, 3 runs (16 atoms, 14×14×14 k-mesh for the density of states, spin-polarised): from 2.4 min (7×7×7 k-mesh) to 2.7 min (11×11×11 k-mesh) on 16 vCPUs (Intel Xeon), summing to 7.7 min."]}}